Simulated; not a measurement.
{"formula": "YFe5", "space_group": "P6/mmm", "property": "plasma frequency and Fermi velocity", "method": {"name": "r²SCAN", "program": "The DFT code and BoltzTraP2 26.3.1", "known_error": "In our tests on 28 metals, its plasma frequencies missed the measured ones by 13% in the median and were mostly too high, most of all in the magnets Fe and FeSn, at 1.7 and 2.6 times the measured."}, "notes": ["BoltzTraP2 interpolated the bands from 1105 irreducible k-points. The sums over the Fermi surface are at 300 K, without spin–orbit coupling. The plasma frequency is Drude's, unscreened. All electrons are taken to have one mean free path λ, which isn't calculated. Correlations that make electrons heavier are left out.", "These are the figures of the magnetic order that is given, and can change much with that order.", "The remaining notes are on the crystal's structure and ground state.", "r²SCAN puts the magnetic metals Cr, Fe and Co too low in energy beside many of their compounds, so one that has been made can seem unstable, most of all where that element is among its competing phases.", "r²SCAN can give a metal moments that are too large, or that the real one lacks, and can choose the wrong order."], "structure": {"cell": {"a": 5.145, "c": 3.923}, "sites": [["Y", "1a", 0, 0, 0], ["Fe", "2c", "1/3", "2/3", 0], ["Fe", "3g", 0.5, 0, 0.5]], "relaxed_in": "r²SCAN", "starting_structure": "a calculated one from the Materials Project"}, "values": {"plasma_frequency_eV": 4.27, "rms_fermi_velocity_1e5_m_per_s": 3.54, "resistivity_times_mean_free_path_1e-16_ohm_m2": 13.1, "lowest_plasma_frequency_eV": 4.21, "highest_plasma_frequency_eV": 4.39, "resistivity_times_mean_free_path_along_best_axis_1e-16_ohm_m2": 11.7, "resistivity_times_mean_free_path_along_worst_axis_1e-16_ohm_m2": 13.9, "spin_polarisation_of_current_percent": 54}, "ground_state": {"method": "r²SCAN", "program": "dft", "energy_above_hull_meV_per_atom": 21, "magnetic_order": "ferromagnetic"}, "notes_on_the_results": {"notes": ["The plasma frequency is 4.21 eV in the ab plane and 4.39 along c, with a root mean square of 4.27.", "The resistivity times λ is 13.9 × 10⁻¹⁶ Ω m² in the ab plane and 11.7 along c, with a harmonic mean of 13.1.", "The mean plasma frequency is 3.75 eV for the majority spin and 2.05 eV for the minority spin, which add in squares. In these sums the two spins have 0.14 and 0.70 states per eV and atom, with root-mean-square velocities of 7.60 and 1.86 × 10⁵ m/s. With one relaxation time, the current's spin polarisation is 54%, in favour of the majority spin."]}, "run_times": {"this_property": ["r²SCAN single point with band energies (6 atoms, 1,300 k-points, bands at 84 k-points, spin-polarised): 36 s on 4 vCPUs (AMD EPYC).", "r²SCAN single point with band energies, 7 runs (6 atoms, 1,300 k-points, spin-polarised): from 18 s (bands at 320 k-points) to 47 s (bands at 444 k-points) on 16 vCPUs, summing to 3.2 min.", "BoltzTraP2, band interpolation and Boltzmann transport, 4 runs (6 atoms): from 18 s (9 bands, 189 irreducible k-points) to 25 s (10 bands, 1,105 irreducible k-points) on 4 vCPUs (Intel Xeon), summing to 82 s.", "Together these used 59 vCPU-minutes."]}}